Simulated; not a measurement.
{"formula": "YFe2Al", "space_group": "Pmma", "property": "electric field gradients and quadrupole couplings", "method": {"name": "r²SCAN", "program": "dft", "known_error": "In our tests on 74 crystals, none a known magnet or with a U, 83 quadrupole couplings lay typically 10% from the measured ones, but small ones can be far off, and in four salts with nearly degenerate d orbitals Fe's Mössbauer splittings were mostly 1.6 to 3 times too large."}, "notes": ["The gradients are for atoms at rest. Vzz is the tensor's principal value of largest size. A coupling is the size of eQVzz/h, for the isotope's tabulated quadrupole moment Q (Stone, IAEA, INDC(NDS)-0833, 2021). A site's number counts its element's sites in the structure's order.", "The gradients are those of the magnetic state, whose order, uneven filling of the orbitals or slight distortion can give a site a gradient or an asymmetry that the structure's symmetry forbids. Where it makes a site's atoms differ, the largest is given. An NQR line leaves out the hyperfine field of that order, which would split it.", "The remaining notes are on the crystal's structure and ground state.", "r²SCAN puts the magnetic metals Cr, Fe and Co too low in energy beside many of their compounds, so one that has been made can seem unstable, most of all where that element is among its competing phases.", "r²SCAN can give a metal moments that are too large, or that the real one lacks, and can choose the wrong order."], "caution": "Some of these results are doubtful; see the notes after them.", "structure": {"cell": {"a": 5.029, "b": 3.969, "c": 6.954}, "sites": [["Y", "2e", 0.25, 0, 0.3142], ["Fe", "2b", 0, 0.5, 0], ["Fe", "2e", 0.25, 0, 0.9047], ["Al", "2f", 0.25, 0.5, 0.6715]], "relaxed_in": "r²SCAN", "starting_structure": "a calculated one, made by putting other elements into a structure from the Materials Project or the Crystallography Open Database and relaxing it with the learned potential PET-OMat"}, "values": {"sites": {"Y": {"Vzz_1e21_V_per_m2": 3.46, "asymmetry": 0.78}, "Fe1": {"Vzz_1e21_V_per_m2": 7.25, "asymmetry": 0.36}, "Fe2": {"Vzz_1e21_V_per_m2": -6.4, "asymmetry": 0.89}, "Al": {"Vzz_1e21_V_per_m2": 1.38, "asymmetry": 0.1, "Vzz_axis": "along a", "isotope": "27Al", "quadrupole_coupling_size_MHz": 4.89, "highest_NQR_line_MHz": 1.47}}}, "ground_state": {"method": "r²SCAN", "program": "dft", "energy_above_hull_meV_per_atom": 3, "magnetic_order": "ferromagnetic", "kind_of_order_is_decided_in_this_method": false}, "notes_on_the_results": {"notes": ["By Löwdin's projections, Al's p orbital along the axis of Vzz holds 0.82 electrons, and the two across it 0.88 each on average. These counts move charge from anions to cations, so they compare only between sites with like neighbours, and to about 0.03 electron. In our tests an imbalance of under 0.2 electron followed the gradient poorly.", "At Y, Fe1 and Fe2, a coarser mesh of k-points may change the gradient by up to a quarter, or by 0.04 × 10²¹ V/m² where it is small.", "Where the asymmetry is near 1, Vzz's sign and axis say little.", "The remaining notes are on the crystal's structure and ground state.", "The magnetic order is undecided, since the lowest states are too close to rank with confidence."]}, "run_times": {"this_property": ["r²SCAN single point with electric field gradients, 2 runs (8 atoms, spin-polarised): 40 s (1,344 k-points) and 79 s (2,880 k-points) on 16 vCPUs (AMD EPYC).", "r²SCAN single point (8 atoms, 660 k-points, spin-polarised): 34 s on 16 vCPUs (AMD EPYC).", "Together these used 41 vCPU-minutes."]}}